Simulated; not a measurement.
{"formula": "ScPd7Te2", "space_group": "I4/mmm", "property": "plasma frequency and Fermi velocity", "method": {"name": "r²SCAN", "program": "The DFT code and BoltzTraP2 26.3.1", "known_error": "In our tests on 28 metals, its plasma frequencies missed the measured ones by 13% in the median and were mostly too high, most of all in the magnets Fe and FeSn, at 1.7 and 2.6 times the measured."}, "caution": "Some of these results are doubtful; see the notes after them.", "structure": {"cell": {"a": 4.059, "c": 22.056}, "sites": [["Sc", "2a", 0, 0, 0], ["Pd", "2b", 0, 0, 0.5], ["Pd", "4d", 0, 0.5, 0.25], ["Pd", "8g", 0, 0.5, 0.0874], ["Te", "4e", 0, 0, 0.3324]], "relaxed_in": "r²SCAN", "starting_structure": "a calculated one from the Alexandria database"}, "values": {"plasma_frequency_eV": null, "rms_fermi_velocity_1e5_m_per_s": null, "resistivity_times_mean_free_path_1e-16_ohm_m2": null}, "ground_state": {"method": "r²SCAN", "program": "dft", "energy_above_hull_meV_per_atom": 44, "magnetic_order": "none"}, "notes_on_the_results": {"notes": ["The sums over the Fermi surface are at 300 K, without spin–orbit coupling. The plasma frequency is Drude's, unscreened. All electrons are taken to have one mean free path λ, which isn't calculated. Correlations that make electrons heavier are left out. The figures below failed a check, so they are only a guide, and aren't given as values.", "The plasma frequency is 3.06 eV in the ab plane and 2.65 along c, with a root mean square of 2.93. The root-mean-square velocity is 3.30 × 10⁵ m/s. On their own k-mesh, these sums have 0.55 states per eV and atom at the Fermi level.", "The resistivity times λ is 18.8 × 10⁻¹⁶ Ω m² in the ab plane and 36.8 along c, with a harmonic mean of 22.5.", "These figures fail our check of the slopes at some points, where the interpolated ones are about 7% too shallow."]}, "run_times": {"this_property": ["r²SCAN single point with band energies (10 atoms, 256 k-points, bands at 60 k-points): 20 s on 4 vCPUs (AMD EPYC).", "r²SCAN single point with band energies, 30 runs (10 atoms, 256 k-points): from 13 s (bands at 119 k-points) to 34 s (bands at 741 k-points) on 16 vCPUs, summing to 12 min.", "BoltzTraP2, band interpolation and Boltzmann transport, 5 runs (10 atoms): from 4 s (4 bands, 60 irreducible k-points) to 31 s (5 bands, 1,872 irreducible k-points) on 4 vCPUs (Intel Xeon), summing to 58 s.", "BoltzTraP2, band interpolation and Boltzmann transport, 2 runs (10 atoms, 5 bands): 2.1 min (5,026 irreducible k-points) and 17 min (14,396 irreducible k-points) on 32 vCPUs.", "Together these used 13 vCPU-hours."]}}